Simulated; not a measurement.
{"formula": "KTl2UCl6", "space_group": "C2/m", "property": "relaxed structure and formation energy", "method": {"name": "r²SCAN+U (U = 1 eV on uranium)", "program": "dft", "known_error": "On oxides and halides of Ce and uranium in our tests, it missed measured formation enthalpies by 0.04 eV per atom on average."}, "notes": ["A learned potential took the relaxation's first steps, and DFT finished it. No distortion of lower symmetry was looked for, except any that an order of spins or orbitals brings, so the crystal may be unstable against one.", "The values with spin–orbit coupling rest on a further run, with no atom moved and the spins started along c. All the others leave it out.", "The hull is built from a list of measured and predicted phases of these elements, in the same method. Most of those were relaxed by a learned potential and then loosely by DFT, which in a few left the potential's cell as it was.", "The energies of the metals with a U, and of O₂, F₂ and Cl₂, each have a shift that is fitted to measured formation enthalpies.", "A label such as Cl1 counts that element's sites, in the structure's order.", "The formation energy is relative to bcc K, hcp Tl, uranium's fitted energy and Cl₂'s fitted energy.", "Our list of phases has no other structure of this formula, so none was compared.", "The moments on uranium are the spins alone, without the orbital moment, which opposes the spin and is usually as large or larger. The real moments on uranium, and their order, may be quite different, or they may vanish.", "Uranium has no stable isotope, so this crystal is radioactive.", "The formation energy isn't corrected for spin–orbit coupling.", "In our tests on UO₂, CeO₂ and CeF₃, the gap in r²SCAN+U was about 1 to 3 eV too narrow (against the measured gaps in Chen and Kaltsoyannis, J. Phys. Chem. C 126, 11426, 2022; Lukens et al., Chemical Science, 2023; and Itoh et al., Journal of Luminescence, 2009).", "With spin–orbit coupling a gap in r²SCAN+U is usually too narrow, so it needn't be nearer the real one than the gap without.", "r²SCAN+U can choose the wrong magnetic order, or give one to a crystal that really has none."], "caution": "Some of these results are doubtful; see the notes after them.", "structure": {"cell": {"a": 13.272, "b": 7.755, "c": 7.972, "beta": 123.62}, "sites": [["K", "2a", 0, 0, 0], ["Tl", "4i", 0.2471, 0, 0.7144], ["U", "2d", 0, 0.5, 0.5], ["Cl", "4i", 0.2722, 0, 0.1484], ["Cl", "8j", 0.0778, 0.2534, 0.3447]], "relaxed_in": "r²SCAN+U (U = 1 eV on uranium)", "before_relaxation": {"source": "a calculated one from the Alexandria database", "space_group": "C2/m", "cell": {"a": 13.485, "b": 7.952, "c": 7.946, "beta": 124.06}, "sites": [["K", "2a", 0, 0, 0], ["Tl", "4i", 0.25, 0, 0.7126], ["U", "2d", 0, 0.5, 0.5], ["Cl", "4i", 0.2749, 0, 0.1468], ["Cl", "8j", 0.0754, 0.2586, 0.3454]]}}, "values": {"formation_energy_eV_per_atom": -1.821, "energy_above_hull_meV_per_atom": 42, "band_gap_eV": 1.45, "gap_is_direct": false, "least_direct_gap_eV": 1.49, "density_g_per_cm3": 4.37, "volume_Å3_per_atom": 34.17, "magnetic_order": "ferromagnetic", "kind_of_order_is_decided_in_this_method": false, "net_moment_μB_per_formula_unit": 3.0, "band_gap_with_spin_orbit_eV": 0.96, "dimensions_of_bonding": 3, "is_polar": false, "nearest_neighbours_Å": {"U–Cl": 2.76, "K–Cl": 3.06, "Tl–Cl": 3.2}, "neighbours": {"K": "6 Cl (4 at 3.06 and 2 at 3.12 Å) [KCl₆ octahedron, angles 80 to 100°]", "Tl": "5 Cl (2 at 3.20, 2 at 3.24 and 1 at 3.29 Å)", "U": "6 Cl (2 at 2.76 and 4 at 2.77 Å) [UCl₆ octahedron]", "Cl1": "1 U at 2.76 Å, 1 K at 3.12 Å and 1 Tl at 3.29 Å", "Cl2": "1 U at 2.77 Å, 1 K at 3.06 Å and 2 Tl at 3.20 and 3.24 Å"}, "lowest_mixture_of_other_formulas": [{"formula": "K2UCl5", "space_group": "Pnma", "share_of_atoms": 0.4, "formation_energy_eV_per_atom": -2.305, "structure_is_from": "the Materials Project"}, {"formula": "Tl2UCl5", "space_group": "Pnma", "share_of_atoms": 0.4, "formation_energy_eV_per_atom": -1.771, "structure_is_from": "Alexandria"}, {"formula": "TlCl", "space_group": "Cmcm", "share_of_atoms": 0.2, "formation_energy_eV_per_atom": -1.166, "structure_is_from": "the Materials Project"}], "energy_above_that_mixture_meV_per_atom": 42}, "notes_on_the_results": {"notes": ["Through its 5 Cl, Tl shares edges with 2 Tl and 1 U, and corners with 3 U. Through its 6 Cl, U shares edges with 2 Tl, and corners with 6 Tl. That count leaves out K.", "The magnetic order is undecided, since the lowest states are too close to rank with confidence. The spins lie 7.7 Å or more apart and hardly couple, so they would be paramagnetic at all but the lowest temperatures.", "Occupations of the f shells' natural orbitals, out of 1 for each spin, with U = 1 eV on uranium: U, majority 1.00 × 2, 0.99, 0.05, 0.04 × 2, 0.00 and minority 0.04 × 2, 0.03, 0.01 × 3, 0.00. These 5f orbitals are found without spin–orbit coupling, which would mix them, so the real states are combinations of them.", "The electrons with a U may settle in several states, and this is the lowest that a search found in this cell.", "The band gap is indirect, from a point near k = (0, 0.36, 0) to the zone-boundary point k = (1, 0, 0). Both edges of the gap belong to the majority spin. The least direct gap within one spin lies at the zone-boundary point k = (1, 0, 0). Here k is in the reciprocal axes of the conventional cell."]}, "run_times": {"relaxation_and_ground_state": ["The learned potential PET-OMat, first guess at the structure, which DFT may not use (10 atoms): 9 s on 4 vCPUs (AMD EPYC).", "r²SCAN+U single point, 12 runs: from 10 s (10 atoms, 16 k-points, spin-polarised, light settings) to 70 s (10 atoms, 3×3×3 k-mesh, spin-polarised) on 4 vCPUs, summing to 4.2 min.", "r²SCAN+U single point, 3 runs (20 atoms, spin-polarised, light settings): from 8 s (18 k-points) to 24 s (16 k-points) on 16 vCPUs, summing to 54 s.", "r²SCAN+U search for the lowest filling of the orbitals, 2 runs (10 atoms, spin-polarised, light settings): 16 s (8 k-points) and 45 s (2×2×2 k-mesh) on 4 vCPUs (Intel Xeon).", "r²SCAN+U relaxation, 4 runs (spin-polarised): from 42 s (10 atoms, 5×5×5 k-mesh, 2 steps) to 90 s (20 atoms, 64 k-points, 2 steps) on 16 vCPUs, summing to 4.1 min.", "r²SCAN+U single point with band energies, 2 runs (10 atoms, 128 k-points, spin-polarised): 31 s (bands at 76 k-points) and 33 s (bands at 19 k-points) on 16 vCPUs (Intel Xeon).", "r²SCAN+U single point with band energies (10 atoms, 24 k-points, bands at 14 k-points, spin-polarised): 35 s on 4 vCPUs (Intel Xeon).", "r²SCAN+U+SOC single point with band energies, 2 runs (10 atoms, 24 k-points): 39 s (bands at 14 k-points) and 2.1 min (with a search for the band edges over many further k-points) on 16 vCPUs.", "Together these used 2.7 vCPU-hours."]}}